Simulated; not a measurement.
{"material": "amorphous Sb₂₇Sn₈Se₆₅", "nominal_atomic_percent": {"Sb": 27.0, "Se": 65.0, "Sn": 8.0}, "how_its_cells_were_made": "A learned potential (a NEP) cooled 6 melts of about 100 atoms (starting temperature 1200 K) at 0.7 K/ps, under 0.3 GPa, and another, PET-MAD, annealed them. VASP, in r²SCAN+rVV10 without spin, then relaxed each glass's atoms and volume at 0 K. The melts were cooled under a load, which was chosen to bring six trial glasses near their measured densities. So fast a quench leaves more disorder than a real glass has, and the composition may really crystallise or unmix.", "cell": "Number 6 of 6. One cell's values scatter about the glass's.", "atoms_in_the_cell": {"Sb": 28, "Se": 67, "Sn": 8}, "structure": {"method": "A learned potential's quench, last relaxed in r²SCAN+rVV10 by our DFT code.", "cubic_cell_side_angstrom": 14.629, "positions_angstrom": {"Sb": [[6.43, 7.09, 8.99], [13.79, 0.11, 6.28], [2.17, 12.45, 7.41], [14.62, 11.72, 3.77], [8.47, 11.15, 6.69], [12.28, 7.97, 12.2], [7.48, 4.48, 6.51], [1.61, 8.77, 2.68], [0.55, 0.2, 1.74], [9.15, 2.11, 3.51], [6.66, 14.04, 9.61], [4.31, 1.12, 3.17], [2.39, 3.89, 1.84], [6.52, 5.19, 2.95], [14.25, 0.42, 12.08], [1.89, 2.83, 6.07], [10.73, 0.03, 0.42], [10.54, 10.2, 0.91], [4.24, 9.23, 11.47], [13.46, 5.52, 9.07], [11.51, 12.39, 8.64], [9.33, 9.79, 10.24], [8.46, 3.02, 14.15], [8.31, 3.6, 10.04], [3.0, 14.17, 11.16], [7.24, 9.2, 3.82], [7.05, 13.39, 1.62], [12.06, 6.69, 1.48]], "Se": [[1.48, 9.91, 4.97], [6.2, 9.27, 13.11], [5.71, 13.66, 3.81], [13.17, 4.19, 6.88], [1.33, 12.64, 9.85], [0.84, 5.62, 0.67], [10.41, 13.14, 6.39], [4.25, 8.42, 2.47], [0.31, 12.91, 13.39], [2.71, 10.03, 8.49], [9.94, 3.83, 7.89], [5.52, 13.1, 13.55], [6.74, 13.8, 6.99], [9.44, 8.21, 14.29], [6.2, 2.66, 2.09], [10.6, 2.57, 1.38], [13.66, 1.89, 14.13], [4.36, 0.74, 9.32], [7.2, 10.73, 1.55], [1.27, 11.07, 1.49], [10.1, 11.88, 13.64], [9.45, 6.77, 1.62], [4.85, 5.92, 14.55], [8.76, 0.96, 9.76], [1.14, 0.95, 7.74], [1.45, 13.86, 4.11], [5.24, 5.44, 5.12], [7.76, 6.57, 11.3], [2.17, 3.7, 12.54], [10.59, 9.75, 7.96], [3.89, 8.47, 7.11], [5.97, 10.53, 5.51], [12.29, 0.6, 8.46], [0.21, 7.58, 8.42], [10.48, 3.22, 12.43], [12.56, 4.78, 3.09], [2.47, 9.1, 13.5], [13.93, 3.36, 10.34], [8.38, 0.53, 13.67], [9.33, 12.39, 10.19], [4.23, 1.7, 5.66], [12.87, 13.99, 2.37], [1.5, 6.1, 4.66], [9.51, 10.23, 4.51], [7.55, 1.23, 6.26], [12.92, 10.15, 10.82], [4.62, 12.18, 11.53], [8.24, 6.93, 7.17], [3.77, 12.36, 0.39], [12.97, 9.76, 14.58], [11.31, 1.91, 4.91], [6.07, 4.05, 8.73], [0.03, 6.71, 11.99], [2.69, 4.25, 8.12], [2.89, 2.4, 14.32], [11.39, 6.65, 9.87], [3.74, 6.47, 10.92], [0.48, 2.52, 2.94], [6.3, 2.84, 12.17], [14.23, 12.15, 6.81], [9.45, 13.71, 2.57], [11.6, 5.05, 13.42], [12.78, 8.7, 3.09], [11.93, 14.09, 11.66], [6.86, 9.73, 9.36], [12.2, 8.12, 5.29], [8.98, 4.85, 3.9]], "Sn": [[2.55, 6.42, 13.41], [2.18, 6.53, 7.13], [13.58, 5.99, 5.09], [4.7, 9.93, 0.48], [12.64, 11.8, 12.8], [5.73, 5.3, 12.22], [10.07, 1.27, 7.15], [14.09, 4.21, 12.88]]}}, "density": {"method": "The volume that VASP's r²SCAN+rVV10 gave after the learned potential's quench.", "known_error": "It was about 4% under the measured density in 32 chalcogenide glasses and films.", "g_per_cm3": 5.12}, "thermal_conductivity": {"method": "Calculated by the harmonic theory of Allen and Feldman, in r²SCAN+rVV10 without spin, by our plane-wave PAW DFT code. That relaxed the cell's atoms again at its volume, to 0.003 eV/Å, and found its force constants by perturbation theory, at 300 eV and Γ. They were interpolated to 4×4×4 wavevectors, with the long-ranged forces of the Born charges. A mode's diffusivity sums its couplings to the others by the heat flux, and we gave that sum's delta function a Gaussian's standard deviation of 0.33 meV, which is four spacings of the lower half of the modes. The modes have Bose–Einstein statistics, and the structure is frozen at every temperature. Anharmonicity, the long free paths of sound waves, any electrons' heat and a film's interfaces are left out.", "known_error": "It usually reads low, and it failed its check on changes. For about 35 chalcogenide glasses and films at room temperature, it gave a median of about 0.75 of the measured value, and 0.6 to 1.15 for eight in ten. Most bulk selenides read about 0.7, as did Ge₂Sb₂Te₅, the best-measured film, while one laboratory's films and two Te-rich glasses mostly read high. It followed the changes among bulk Ge–Ga–Se glasses, but among like tellurides it did worse than assuming none. Other temperatures are unchecked, and many such glasses soften or crystallise below 600 K.", "cautions": ["Some of these results are doubtful; see the notes after them."], "at_300_k_w_per_m_k": 0.173, "along_x_y_and_z_at_300_k_w_per_m_k": [0.152, 0.188, 0.18], "by_temperature_w_per_m_k": {"100 K": 0.156, "150 K": 0.166, "200 K": 0.17, "250 K": 0.172, "300 K": 0.173, "400 K": 0.175, "500 K": 0.175, "600 K": 0.175}, "notes_on_the_results": {"cautions": ["In this cell, some interpolated modes away from Γ are imaginary, and are left out."]}}, "run_times": ["r²SCAN+rVV10 relaxation, perturbation theory with a field and Allen–Feldman sums in our DFT code (103 atoms): 1,448 s on 16 vCPUs (AMD EPYC)."]}